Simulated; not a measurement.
{"property": "local vibrational modes of a defect", "host": "hexagonal La₂O₃", "formula": "La2O3", "defect": "Al on a site of La paired with an interstitial O", "symbol": "Al_La–O_i", "charge": "-2", "space_group_of_the_host": "P-3m1", "series": ["Local modes of Al on a site of La paired with another defect, in hexagonal La₂O₃", "Local modes of Al_La–O_i in hexagonal La₂O₃, by charge", "Local modes of Al_La–O_i(-2) across hosts"], "method": "Every value is calculated by DFT, and not measured, in the plane-wave PAW program VASP 6.6.1, and is in the meta-GGA r²SCAN unless it's under another method's name. The cell has 120 sites, on the lattice of r²SCAN in our DFT code, with one mean-value k-point, a cutoff of 500 eV and the PAW files Al, La_GW and O_GW_new. Its charge has a uniform background, and its forces no correction for that. Each run began with a rough one in PBEsol, from neutral atoms, whose mismatch in charge can set off a BRMIX warning there. The form and spin that it starts from were the lowest at this charge in HSE06, in a search of many sites, shapes and spins in our DFT code, on an earlier build, in which this charge is stable for some Fermi levels. That leaves out states whose carrier spreads into the host's bands. Such a search misses a lower form in about 4% of cases. r²SCAN relaxed that start, and moved each light atom (Al#2 and O#1) by ±0.02 Å along three axes. The other force constants began as the perfect supercell's in r²SCAN, with guessed springs for new bonds. Those that a local mode needs were then calculated, by further moves along it, until at least 95% of it lay along calculated moves. That analysis is by our own code. To compare methods, r²SCAN, the screened hybrid HSE06 and the GGAs PBEsol and RPBE were each set to relax the defect in a cell of 70 sites with one k-point, and to move it there along the highest of those modes, up to three (only the highest of a degenerate set), allowing for a small change in their shape. All keep that one lattice. Each method's own would change its values. There is no dispersion term, spin–orbit coupling, temperature or zero-point expansion of the lattice.", "lab_check": "For modes of heavier atoms, r²SCAN passed a check against 45 measured lines in semiconductors, with none in an oxide. It found no mode for one. Its harmonic values of the rest were 2.0% off on average and 9% at worst, and its changes between defects in one host were 8% off, with the right sign in 269 of the 270 that were over 3%. HSE06 was about 2% off, and PBEsol and RPBE 3 to 4% too low. Over both H and heavier atoms, 45 isotope shifts were 4.6% off. Most of the measured lines were read in abstracts, reviews and tables, and no mode in a gap of the host's bands was among them.", "known_error": "Most defects' modes in such crystals differ by under 3% between this cell and a smaller one. But among those for which the smaller was given up, as here, they differed by up to 15%, and no cell larger than this one was tried. Harder PAW files at 950 eV changed 115 defects' modes by 0.5% on average and 7% at most. Moving every atom changed three defects' by at most 0.2%. A mode near a band's edge can count as local in one cell and not in another, and one can be missed if it's weakly localised, above all in a gap, or if it lies mostly on a displaced neighbour. Under 1,000 cm⁻¹ HSE06's values, which come from its forces, are now and then rough. ", "definitions": "A local mode here lies outside the perfect crystal's phonon bands (over 1% above their top, or in a gap and 2.5% clear of them), and has at least 30% of its kinetic energy on the light atoms and their neighbours. The defect's other atoms may have modes of their own, which are given apart, and only where they were calculated and lie over 2% above the bands. The point group is that of the atoms within about 3 Å of the defect, to 0.05 Å. Modes that it makes degenerate are given as one, at their mean, since the cell's shape and its k-points can split them, and can lower the point group too. Wavenumbers are harmonic unless they're called anharmonic, and are for each element's commonest isotope. Whether a mode shows in infrared absorption or Raman scattering isn't calculated. A light atom's force constants and own wavenumbers are with every other atom held, along its three principal axes, and aren't lines of a spectrum. Its quartiles are those of the wavenumbers among which its kinetic energy along that axis is shared once all atoms move. Inside the host's bands these are rough, since they rest mostly on the perfect crystal's force constants, and are no sharp lines. A small v is a vacancy.", "notes": ["In its shape's description a list of an atom's neighbours stops at twelve, so more can lie within its range of lengths.", "In the run with a net spin of 2 μB the energy stopped changing before the density was self-consistent, so that energy is rough.", "A smaller cell, of 70 sites, was tried first and given up. A light atom's bond came out 1.5% off the search's."], "structure_in_r²SCAN": {"shape": "One O lies between the sites, with 6 La at 2.44 to 2.77 Å and 6 O at 2.62 to 2.79 Å. One Al lies 0.86 Å from a 7-fold site of La, with 4 O at 1.77 to 1.82 Å. Those two atoms are 4.38 Å apart.", "point_group": "Cs", "atoms_Å": {"O#1": "0.000 0.000 0.000", "Al#2": "-3.762 -2.164 0.598", "O#3": "-2.254 -1.298 0.927", "O#4": "-3.752 -3.940 0.812", "O#5": "-5.294 -1.265 0.813", "O#6": "-3.668 -2.107 -1.214", "La#7": "-1.586 -0.912 -1.620", "La#8": "-1.730 1.127 1.336", "La#9": "0.102 -2.072 1.342", "O#10": "0.204 -2.350 -1.133", "O#11": "-1.920 1.366 -1.151", "O#12": "0.178 2.529 0.908", "O#13": "2.273 -1.139 0.908", "La#14": "2.054 1.169 1.389", "La#15": "0.204 2.300 -1.533", "La#16": "2.086 -1.000 -1.530", "O#17": "2.265 1.287 -1.013"}, "largest_force_left_eV/Å": 0.007}, "electrons_in_r²SCAN": {"net_spin_μB": 0, "least_gap_within_one_spin_at_the_k_point_eV": 3.85, "energies_of_other_net_spins_above_it_unrelaxed_with_70_sites_and_one_k_point_eV": {"2 μB": 4.15}}, "top_of_the_host's_phonon_bands_in_r²SCAN": "552 cm⁻¹, from the force constants of a perfect cell of 120 sites. Those lack the long-range field of the longest longitudinal optical waves, which may lie higher, or in a gap. Without that field a gap among the optical bands can also close, and a mode in it then isn't listed.", "local_modes": [{"r²SCAN_wavenumber_cm⁻¹": 730, "degeneracy": 1, "lies": "32% above the host's phonon bands", "motion": "It mainly stretches O#3–Al#2.", "shares_of_its_kinetic_energy": {"O#3": 0.57, "Al#2": 0.36}, "moves_for_a_longest_of_1": {"O#1": "-0.08 -0.05 0.05", "Al#2": "-0.53 -0.31 -0.06", "O#3": "0.85 0.49 0.21", "O#4": "0.04 0.14 -0.01", "O#5": "0.14 -0.04 -0.01", "O#6": "0.02 0.01 -0.13", "O#10": "-0.01 0.03 0.04", "O#11": "0.03 -0.03 0.04", "O#12": "-0.04 -0.04 0.00", "O#13": "-0.05 -0.01 0.00"}, "changes_of_bonds_with_those_moves": {"Al#2–O#3": 1.61, "Al#2–O#4": -0.43, "Al#2–O#5": -0.43, "Al#2–O#6": 0.11, "O#1–O#3": -0.96}, "direction_of_Al#2's_move": "85° from the c axis", "isotopes_in_r²SCAN": [{"change": "¹⁸O in place of ¹⁶O at O#3", "wavenumber_cm⁻¹": 708, "shift_cm⁻¹": -21.6}], "by_method_with_70_sites_and_one_k_point_cm⁻¹": {"r²SCAN": 729, "HSE06": 728, "PBEsol": 699, "RPBE": 708}, "methods'_range_as_%_of_their_mean": 4.2}, {"r²SCAN_wavenumber_cm⁻¹": 691, "degeneracy": 1, "lies": "25% above the host's phonon bands", "shares_of_its_kinetic_energy": {"Al#2": 0.44, "O#4": 0.28, "O#5": 0.23}, "moves_for_a_longest_of_1": {"Al#2": "-0.47 0.84 0.00", "O#3": "0.05 -0.05 0.00", "O#4": "0.03 -0.99 0.16", "O#5": "0.77 -0.49 -0.15", "O#6": "0.03 -0.06 -0.02"}, "changes_of_bonds_with_those_moves": {"Al#2–O#4": 1.84, "Al#2–O#5": -1.75}, "direction_of_Al#2's_move": "90° from the c axis", "by_method_with_70_sites_and_one_k_point_cm⁻¹": {"r²SCAN": 698, "HSE06": 694, "PBEsol": 667, "RPBE": 674}, "methods'_range_as_%_of_their_mean": 4.5}, {"r²SCAN_wavenumber_cm⁻¹": 663, "degeneracy": 1, "lies": "20% above the host's phonon bands", "motion": "It's mostly a motion of other atoms, with under a tenth of its kinetic energy on Al#2 and O#1.", "shares_of_its_kinetic_energy": {"O#5": 0.32, "O#4": 0.29, "O#6": 0.23, "O#3": 0.09, "Al#2": 0.06}, "moves_for_a_longest_of_1": {"Al#2": "0.27 0.12 0.12", "O#3": "0.43 0.25 0.12", "O#4": "-0.04 -0.93 0.17", "O#5": "-0.87 0.46 0.18", "O#6": "-0.02 -0.01 -0.83", "O#10": "0.04 -0.03 -0.02"}, "changes_of_bonds_with_those_moves": {"Al#2–O#3": 0.2, "Al#2–O#4": 1.05, "Al#2–O#5": 1.16, "Al#2–O#6": 0.93, "O#1–O#3": -0.42}, "by_method_with_70_sites_and_one_k_point_cm⁻¹": {"r²SCAN": 670, "HSE06": 673, "PBEsol": 642, "RPBE": 650}, "methods'_range_as_%_of_their_mean": 4.7}, {"r²SCAN_wavenumber_cm⁻¹": 610, "degeneracy": 1, "lies": "10% above the host's phonon bands", "motion": "It mainly stretches O#6–Al#2.", "shares_of_its_kinetic_energy": {"O#6": 0.36, "Al#2": 0.34, "O#5": 0.06, "O#4": 0.06, "O#3": 0.03}, "moves_for_a_longest_of_1": {"O#1": "-0.04 -0.02 -0.15", "Al#2": "-0.09 -0.04 0.74", "O#3": "-0.21 -0.12 -0.14", "O#4": "0.02 0.35 -0.18", "O#5": "0.32 -0.17 -0.18", "O#6": "0.04 0.03 -1.00", "O#10": "-0.10 0.15 -0.04", "O#11": "0.08 -0.16 -0.03"}, "changes_of_bonds_with_those_moves": {"Al#2–O#3": -0.31, "Al#2–O#4": -0.5, "Al#2–O#5": -0.53, "Al#2–O#6": 1.75, "O#1–La#7": -0.16, "O#1–O#10": -0.21, "O#1–O#11": -0.21, "O#1–La#14": 0.12, "O#1–O#3": 0.19}, "direction_of_Al#2's_move": "8° from the c axis", "isotopes_in_r²SCAN": [{"change": "¹⁸O in place of ¹⁶O at O#6", "wavenumber_cm⁻¹": 596, "shift_cm⁻¹": -13.3}]}, {"r²SCAN_wavenumber_cm⁻¹": 581, "degeneracy": 1, "lies": "5% above the host's phonon bands, but so near them that the longest longitudinal optical waves, which the cell lacks, may reach it", "motion": "It's mostly a motion of other atoms, with under a tenth of its kinetic energy on Al#2 and O#1.", "shares_of_its_kinetic_energy": {"O#10": 0.6, "O#1": 0.08, "O#13": 0.03}, "moves_for_a_longest_of_1": {"O#1": "-0.11 0.32 0.17", "Al#2": "-0.01 0.00 0.05", "O#3": "-0.01 0.02 0.06", "O#4": "0.00 0.07 -0.05", "O#5": "0.04 -0.03 -0.01", "O#6": "-0.10 -0.11 -0.08", "O#10": "0.02 -0.98 -0.18", "O#11": "-0.01 0.09 0.05", "O#12": "-0.03 -0.06 0.00", "O#13": "0.19 -0.08 0.11", "O#17": "0.06 0.12 0.01"}, "changes_of_bonds_with_those_moves": {"Al#2–O#6": 0.13, "O#1–La#7": 0.16, "O#1–La#8": -0.32, "O#1–La#9": 0.17, "O#1–O#10": 1.33, "O#1–O#11": -0.14, "O#1–O#12": -0.4, "O#1–O#13": 0.4, "O#1–La#14": -0.14, "O#1–La#15": -0.17, "O#1–La#16": 0.29, "O#1–O#17": 0.11}, "isotopes_in_r²SCAN": [{"change": "¹⁸O in place of ¹⁶O at O#1", "wavenumber_cm⁻¹": 579, "shift_cm⁻¹": -1.6}, {"change": "¹⁸O in place of ¹⁶O at O#10", "wavenumber_cm⁻¹": 563, "shift_cm⁻¹": -17.5}]}, {"r²SCAN_wavenumber_cm⁻¹": 579, "degeneracy": 1, "lies": "5% above the host's phonon bands, but so near them that the longest longitudinal optical waves, which the cell lacks, may reach it", "motion": "It's mostly a motion of other atoms, with under a tenth of its kinetic energy on Al#2 and O#1.", "shares_of_its_kinetic_energy": {"O#11": 0.59, "O#1": 0.08, "O#12": 0.04}, "moves_for_a_longest_of_1": {"O#1": "0.20 -0.26 0.15", "Al#2": "-0.01 -0.01 0.05", "O#3": "0.02 -0.02 0.06", "O#5": "0.06 -0.03 -0.05", "O#6": "-0.15 -0.02 -0.08", "O#10": "0.06 -0.03 0.05", "O#11": "-0.85 0.50 -0.17", "O#12": "0.01 0.22 0.11", "O#17": "0.14 -0.01 0.00"}, "changes_of_bonds_with_those_moves": {"Al#2–O#6": 0.12, "O#1–La#7": 0.13, "O#1–La#8": 0.16, "O#1–La#9": -0.32, "O#1–O#10": -0.18, "O#1–O#11": 1.31, "O#1–O#12": 0.42, "O#1–O#13": -0.37, "O#1–La#14": -0.12, "O#1–La#15": 0.28, "O#1–La#16": -0.17, "O#1–O#17": 0.12}, "isotopes_in_r²SCAN": [{"change": "¹⁸O in place of ¹⁶O at O#1", "wavenumber_cm⁻¹": 576, "shift_cm⁻¹": -2.9}, {"change": "¹⁸O in place of ¹⁶O at O#11", "wavenumber_cm⁻¹": 562, "shift_cm⁻¹": -17.0}]}], "light_atoms_in_r²SCAN": [{"atom": "Al#2", "neighbours_Å": {"O#3": 1.77, "O#4": 1.788, "O#5": 1.79, "O#6": 1.815}, "principal_axes": [{"axis": "0.86 0.50 0.10", "force_constant_eV/Å²": 28.0, "own_wavenumber_cm⁻¹": 531, "quartiles_cm⁻¹": [290, 430, 730]}, {"axis": "0.50 -0.87 0.01", "force_constant_eV/Å²": 26.5, "own_wavenumber_cm⁻¹": 517, "quartiles_cm⁻¹": [260, 430, 690]}, {"axis": "0.09 0.05 -0.99", "force_constant_eV/Å²": 19.5, "own_wavenumber_cm⁻¹": 444, "quartiles_cm⁻¹": [290, 430, 610]}]}, {"atom": "O#1", "neighbours_Å": {"La#7": 2.444, "La#8": 2.459, "La#9": 2.471, "O#10": 2.616, "O#11": 2.622, "O#12": 2.693, "O#13": 2.7, "La#14": 2.741, "O#3": 2.761, "La#15": 2.772, "La#16": 2.773, "O#17": 2.795}, "principal_axes": [{"axis": "-0.46 0.89 0.04", "force_constant_eV/Å²": 9.46, "own_wavenumber_cm⁻¹": 401, "quartiles_cm⁻¹": [290, 320, 510]}, {"axis": "-0.73 -0.35 -0.58", "force_constant_eV/Å²": 8.03, "own_wavenumber_cm⁻¹": 369, "quartiles_cm⁻¹": [260, 310, 440]}, {"axis": "0.50 0.30 -0.81", "force_constant_eV/Å²": 5.91, "own_wavenumber_cm⁻¹": 317, "quartiles_cm⁻¹": [230, 280, 340]}]}], "bonds_by_method_with_70_sites_and_one_k_point_Å": {"mean from Al#2 to O#3, O#4, O#5 and O#6": {"r²SCAN": 1.787, "HSE06": 1.787, "PBEsol": 1.8, "RPBE": 1.801}, "mean from O#1 to La#7, La#8 and La#9": {"r²SCAN": 2.465, "HSE06": 2.453, "PBEsol": 2.453, "RPBE": 2.463}}, "host_crystal": {"primitive_cell_Å": ["3.9352 0.0000 0.0000", "-1.9676 3.4080 0.0000", "0.0000 0.0000 6.1270"], "supercell_matrices": {"120 sites": [[2, 4, 0], [2, -2, 0], [-1, -2, -2]], "70 sites": [[2, -1, 0], [-1, -3, -1], [1, 3, -1]]}}, "run_times": ["r²SCAN relaxation, force constants and local modes, in VASP, in the small cell (71 atoms): 13,697 s on 16 vCPUs (AMD EPYC).", "r²SCAN relaxation, force constants and local modes, in VASP, in the main cell (121 atoms): 27,005 s on 32 vCPUs (AMD EPYC).", "r²SCAN relaxation and displacements, in VASP, in the small cell (71 atoms): 4,001 s on 16 vCPUs (AMD EPYC).", "HSE06 relaxation and displacements, in VASP, in the small cell (71 atoms): 8,191 s on 32 vCPUs (AMD EPYC).", "PBEsol relaxation and displacements, in VASP, in the small cell (71 atoms): 2,168 s on 16 vCPUs (AMD EPYC).", "RPBE relaxation and displacements, in VASP, in the small cell (71 atoms): 1,186 s on 16 vCPUs (AMD EPYC).", "r²SCAN single point at another spin, in VASP, in the small cell (71 atoms): 748 s on 16 vCPUs (AMD EPYC)."]}